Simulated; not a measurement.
{"formula": "Rb2CdZnCl6", "space_group": "R-3", "property": "spin–orbit splittings at the band edges", "method": {"name": "r²SCAN with spin–orbit coupling", "program": "dft", "known_error": "In our tests on 11 semiconductors with no atom heavier than tellurium, r²SCAN's split-off energies were typically 5% under the measured ones (in Carrier and Wei, arXiv:cond-mat/0403409), while its gaps are usually too narrow, and its spin splittings have had only one test against measurement (Sakano et al., arXiv:1205.3005)."}, "notes": ["The bands, and so the gap, were made self-consistent with spin–orbit coupling, with no atom moved.", "The crystal has an inversion, which with time reversal keeps every level twofold, so no band's spins are split.", "The remaining notes are on the crystal's structure and ground state.", "The gap of a halide in r²SCAN+rVV10 is typically 25 to 35% too narrow, by our tests."], "values": {"r²SCAN_gap_without_the_coupling_eV": 2.59, "r²SCAN_gap_with_the_coupling_eV": 2.58, "valence_top_at": "Γ", "conduction_bottom_at": "Γ", "valence_spin_splitting_meV": 0, "valence_spin_splitting_coefficient_α_eV_Å": 0, "conduction_spin_splitting_meV": 0, "conduction_spin_splitting_coefficient_α_eV_Å": 0}, "structure": {"cell": {"a": 7.138, "c": 17.329}, "sites": [["Rb", "6c", 0, 0, 0.2501], ["Cd", "3a", 0, 0, 0], ["Zn", "3b", 0, 0, 0.5], ["Cl", "18f", 0.0107, 0.4754, 0.2477]], "relaxed_in": "r²SCAN+rVV10", "starting_structure": "a calculated one from the Alexandria database"}, "ground_state": {"method": "r²SCAN+rVV10", "program": "dft", "energy_above_hull_meV_per_atom": 24, "magnetic_order": "none"}, "notes_on_the_results": {"notes": ["Without the coupling, neither edge is a threefold level that lies clear of the other bands, so no split-off energy is given."]}, "run_times": {"this_property": ["r²SCAN single point, 2 runs (10 atoms): 8 s (50 k-points) and 8 s (162 k-points) on 4 vCPUs (Intel Xeon).", "r²SCAN single point with band energies, 2 runs (10 atoms, 50 k-points): 14 s (bands at 3 k-points) and 28 s (bands at 40 k-points) on 4 vCPUs (Intel Xeon).", "r²SCAN+SOC single point with band energies (10 atoms, 50 k-points, with a search for the band edges over many further k-points): 6 s on 16 vCPUs (AMD EPYC).", "Together these used 5.5 vCPU-minutes."]}}